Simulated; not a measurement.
{"formula": "Cs2RuBr5Cl", "space_group": "I4mm", "property": "effective masses", "method": {"name": "r²SCAN+rVV10 without spin–orbit coupling or phonons, as the bare bands' conductivity masses, averaged over each edge's carriers at 300 K", "program": "The DFT code and BoltzTraP2 26.3.1"}, "notes": ["A carrier's mass is the harmonic mean over directions.", "The distance to the next band is the least at one k-point, among the states within 0.1 eV of the edge.", "The moments are held in their order, which a real crystal may have lost at 300 K. Another order, even of nearly the same energy, can halve or double a heavy mass.", "Values are capped at 50 mₑ. A heavier mass is only rough, and the interpolation's noise can make it far too light.", "The remaining notes are on the crystal's structure and ground state.", "Without a U, the gap in r²SCAN+rVV10 of a compound with moments on an open d shell can be several times too narrow.", "r²SCAN+rVV10 can choose the wrong magnetic order, or give one to a crystal that really has none."], "caution": "Some of these results are doubtful; see the notes after them.", "values": {"electron_mass_mₑ": 21, "electron_masses_by_direction_mₑ": {"in the ab plane": 20, "along c": 23}, "electron_density_of_states_mass_mₑ": 13, "effective_density_of_conduction_states_at_300_K_per_cm3": 1.2e+21, "distance_to_the_next_conduction_band_of_its_spin_eV": 0.0, "hole_mass_mₑ": 3.1, "hole_masses_by_direction_mₑ": {"in the ab plane": 2.0, "along c": "over 50"}, "hole_density_of_states_mass_mₑ": 3.8, "effective_density_of_valence_states_at_300_K_per_cm3": 1.9e+20, "distance_to_the_next_valence_band_of_its_spin_eV": 0.5}, "structure": {"cell": {"a": 7.527, "c": 10.282}, "sites": [["Cs", "4b", 0, 0.5, 0], ["Ru", "2a", 0, 0, 0.2492], ["Br", "2a", 0, 0, 0.4892], ["Br", "8c", 0.2362, 0.2362, 0.2499], ["Cl", "2a", 0, 0, 0.0234]], "relaxed_in": "r²SCAN+rVV10", "starting_structure": "a calculated one from the Alexandria database"}, "ground_state": {"method": "r²SCAN+rVV10", "program": "dft", "energy_above_hull_meV_per_atom": 3, "magnetic_order": "antiferromagnetic"}, "notes_on_the_results": {"notes": ["Holes: 2.05 mₑ in the ab plane and 710 along c, with a harmonic mean of 3.07. Their density-of-states mass, with all bands and valleys, is 3.81 mₑ. At the edge's own wavevector, the next band of its spin lies 0.51 eV lower. Among the states within 0.1 eV of the edge, that vertical distance falls to about 0.50 eV.", "The gap of these bands, 0.34 eV, is well under HSE06's, 1.67, so their edges may be other states than the real ones, or have other shapes.", "The magnetic cell is twice as large as the crystal's primitive cell. That folds the bands, so the next band can be the same one, brought from another wavevector.", "The remaining notes are on the crystal's structure and ground state.", "The ground state leaves out spin–orbit coupling, which is strong on Ru, and can change or remove the moments, and with them the order and any gap."], "on_the_method": {"known_error": "We have no test on magnets or on bands as narrow as its electrons' and holes', whose masses depend strongly on the functional, and whose real carriers often hop as small polarons."}}, "run_times": {"this_property": ["r²SCAN+rVV10 single point with band energies, 4 runs (18 atoms, 64 k-points, spin-polarised): from 35 s (bands at 103 k-points) to 4.4 min (bands at 320 k-points) on 16 vCPUs, summing to 7.1 min.", "BoltzTraP2, band interpolation and Boltzmann transport (18 atoms, 6 bands, 85 irreducible k-points): 3 s on 4 vCPUs (AMD EPYC).", "Together these used 1.9 vCPU-hours."]}}